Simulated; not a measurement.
{"material": "amorphous SiO₂/largely crystalline HfO₂ with an oxide layer of 75% V and 25% Ta", "family": "dipole layers between amorphous silica and largely crystalline hafnia", "design": {"dopant": "Ta", "codopant": "V", "share": 75}, "added_cations_1e14_per_cm2": {"Ta": 1.81, "V": 5.44}, "method": "Learned potentials made this structure. NEP89 quenched the two films, and PET-MAD relaxed them, and then, with every mass set to 25 u, melted the middle of the stack at 5000 K, held it at 3200 K for 4.5 ps, cooled it to 1400 K in 9 ps and then to 100 K, and relaxed it. r²SCAN at 500 eV (PAW, Γ point, dipole correction) then relaxed it for up to 12 steps, towards 0.12 eV/Å. Atoms tagged 0 stayed where the potentials put them, and those tagged 2 moved as one body. The undoped stacks' and crystalline oxides' values were calculated beforehand in the DFT code, with the same PAW files. A threshold shift is the vacuum step of a blank, which is the same stack with a layer of HfO₂, less this stack's.", "check_against_measurements": "This method missed its check: for six elements, differences between mean shifts were 0.32 V off, where 0.25 was allowed and predicting no change gives 0.44. That supports a large change's direction, and not its size. The other quantities are unchecked. No measured shift was compared for V.", "limits": "There is no silicon channel, gate metal or fixed charge, and the layer was put at the interface by hand. The potentials have no explicit long-range electrostatics. PET-MAD's energies favour large dipoles more than r²SCAN's do, so it probably exaggerates differences between layers. The slab's free faces can set its gap. The melt's height is fixed by an assumed volume for each oxide, which the added thickness mostly repeats.", "note": "This is one small glass. Its step scatters from glass to glass by 0.6 to 1.2 V, depending on the layer, so only the mean of many is a prediction. A state's shares are as the DFT code divides it among the atoms, and another division would give other shares.", "zero_of_the_shifts": "The blank only adds HfO₂ to HfO₂, which should shift nothing, yet its vacuum step lies 0.26 ± 0.05 V from that of the stack with no layer, for an unknown cause. So the zero of these shifts is unsure by about that much, and those from the blank were mostly more negative than the measured ones.", "threshold_shift_of_all_cells_V": {"mean": -0.383, "standard_error": 0.068, "cells": 124, "mean_from_the_stack_with_no_layer": -0.123}, "r2SCAN": {"vacuum_step_hafnia_less_silica_eV": -1.753, "slab_gap_eV": 2.063, "highest_filled_state_shares": {"Si": 0.0, "O": 0.93, "Hf": 0.05, "Ta": 0.01, "V": 0.0}, "lowest_empty_state_shares": {"Si": 0.0, "O": 0.25, "Hf": 0.03, "Ta": 0.0, "V": 0.71}, "threshold_shift_V": -0.269, "largest_force_left_eV_per_angstrom": 1.346, "dopants": {"Ta": {"effective_coordination_number": 5.36, "oxygen_bond_angstrom": 1.952, "share_of_its_oxygens_on_Si": 0.09, "share_of_its_oxygens_on_Hf": 0.45}, "V": {"effective_coordination_number": 3.92, "oxygen_bond_angstrom": 1.72, "share_of_its_oxygens_on_Si": 0.22, "share_of_its_oxygens_on_Hf": 0.48}}, "Si_O_Si_bridges": 45, "oxygens_on_one_Si": 6, "O_O_bonds": 0}, "structure_from_the_learned_potentials": {"cell_angstrom": [10.5, 10.5, 30.0], "elements": "Si O Si O Si O Si Si O O O Si O Si O O O Si O O O O Si O Si O O O O Si O O O O O O Si Si Si Si Si O O O O O Si O O O O O O O O O Si O O O Si Si O O O Si O Si O O Si Si O O Hf Hf O O Hf O Hf O O O O Hf Hf O Hf O Hf O O Hf O O O O O Hf O Hf O O O O Hf O O O O Hf O O Hf O O Hf Hf O O Hf O Hf Hf O Hf O O O Hf O O O Hf O O O O O O Hf Hf O O O O Ta O O O V O V O O O O V V O O V V O O O O O Ta O O", "tags": "0101000011111101111111011001100100101110100001111000001000010100110100101212211221211221122211122111212111112212111122111222121212212212221212221111111111111111111111111111", "positions_angstrom": [[3.743, 9.258, 7.283], [4.83, 4.521, 10.498], [0.996, 9.025, 6.441], [4.11, 2.106, 11.096], [5.669, 6.847, 7.449], [3.729, 0.395, 7.496], [1.188, 6.043, 6.122], [9.689, 3.949, 5.89], [8.861, 9.025, 12.762], [10.33, 6.85, 12.267], [8.746, 3.395, 13.022], [8.719, 1.15, 9.34], [1.326, 7.623, 10.26], [1.38, 3.881, 10.596], [6.398, 7.084, 8.874], [5.886, 5.071, 12.952], [4.914, 1.511, 13.697], [6.294, 6.571, 13.42], [0.053, 4.412, 9.878], [8.88, 10.316, 10.274], [4.043, 9.052, 14.042], [1.142, 2.397, 11.194], [3.985, 4.706, 6.243], [8.012, 0.94, 12.501], [3.723, 1.872, 12.649], [5.349, 4.508, 5.317], [6.988, 3.467, 7.151], [8.8, 2.361, 10.443], [2.587, 0.725, 12.568], [10.188, 5.199, 8.556], [9.614, 4.097, 7.518], [0.074, 0.308, 12.236], [8.946, 6.193, 8.841], [3.477, 3.138, 6.482], [2.656, 4.032, 15.952], [4.702, 2.614, 8.563], [6.124, 4.498, 11.453], [8.847, 7.494, 12.282], [4.082, 3.214, 9.912], [4.295, 1.884, 7.179], [8.063, 2.44, 11.902], [2.595, 9.152, 6.134], [4.532, 5.652, 7.494], [8.241, 4.316, 5.185], [0.747, 9.041, 8.052], [2.584, 3.692, 9.537], [1.325, 6.736, 11.64], [8.182, 7.619, 10.815], [1.704, 5.148, 11.561], [8.18, 1.117, 6.147], [0.695, 7.567, 5.775], [9.844, 1.242, 8.156], [0.072, 10.287, 5.953], [0.232, 5.026, 5.304], [1.631, 10.33, 10.179], [2.716, 5.594, 5.718], [6.854, 4.629, 6.0], [5.634, 1.477, 6.366], [7.288, 1.22, 8.558], [6.571, 2.964, 11.652], [9.772, 1.103, 6.505], [9.066, 10.361, 11.912], [5.046, 8.304, 6.946], [3.22, 8.6, 8.676], [7.288, 5.25, 10.637], [7.662, 6.545, 9.741], [6.85, 6.189, 6.509], [1.744, 8.913, 9.349], [0.929, 5.877, 7.733], [10.278, 2.436, 5.706], [1.395, 0.794, 11.476], [7.044, 1.832, 7.062], [8.31, 4.596, 15.695], [3.045, 3.054, 22.802], [5.457, 1.401, 19.545], [1.796, 6.546, 24.389], [5.899, 4.8, 24.812], [9.608, 8.422, 21.23], [2.889, 10.173, 20.74], [0.649, 4.797, 24.815], [1.796, 3.048, 24.388], [4.372, 1.01, 21.202], [8.294, 3.048, 22.803], [6.994, 1.478, 20.85], [6.664, 2.167, 16.0], [9.708, 8.296, 23.284], [7.046, 3.049, 24.389], [6.535, 6.385, 19.146], [2.45, 3.277, 20.675], [0.652, 8.297, 24.809], [4.458, 8.3, 23.284], [5.573, 10.05, 22.999], [4.181, 4.87, 21.151], [5.238, 4.701, 19.316], [8.911, 1.819, 18.609], [0.651, 1.299, 24.811], [8.293, 6.551, 22.802], [9.484, 1.216, 21.101], [3.266, 6.953, 16.185], [5.524, 8.115, 19.363], [3.092, 4.802, 24.761], [7.918, 6.285, 20.641], [0.322, 6.545, 22.999], [4.033, 6.694, 19.072], [4.014, 8.361, 21.01], [7.908, 6.682, 13.318], [7.926, 10.123, 20.662], [1.179, 7.15, 19.813], [0.324, 3.049, 22.998], [3.043, 10.048, 22.801], [9.321, 9.744, 19.12], [9.709, 4.796, 23.285], [1.464, 4.952, 21.223], [4.087, 2.892, 19.482], [0.184, 1.072, 19.387], [6.359, 10.071, 19.312], [8.343, 1.302, 24.76], [1.795, 10.047, 24.386], [8.103, 3.106, 17.287], [1.763, 1.34, 20.803], [6.569, 3.017, 18.729], [9.709, 1.299, 23.285], [5.901, 1.298, 24.814], [7.045, 6.549, 24.387], [8.284, 3.1, 20.433], [3.093, 8.299, 24.759], [2.846, 6.398, 20.7], [3.093, 1.3, 24.754], [7.066, 8.208, 20.841], [8.34, 4.8, 24.757], [4.458, 4.8, 23.285], [9.393, 4.833, 21.114], [8.344, 8.299, 24.761], [8.293, 10.05, 22.803], [0.279, 5.127, 19.275], [5.572, 3.049, 23.0], [3.044, 6.549, 22.802], [5.902, 8.301, 24.811], [4.658, 4.737, 17.43], [0.32, 10.048, 22.999], [5.415, 8.378, 17.397], [4.461, 1.299, 23.283], [7.047, 10.049, 24.39], [5.572, 6.551, 22.997], [9.345, 6.916, 19.186], [4.069, 1.546, 16.531], [3.062, 3.264, 13.226], [4.578, 8.234, 15.765], [2.99, 9.54, 16.428], [9.39, 2.385, 15.713], [5.754, 7.016, 14.877], [1.894, 3.366, 14.558], [1.439, 0.974, 17.687], [3.983, 8.326, 12.479], [5.768, 10.146, 15.583], [8.851, 4.365, 18.694], [2.504, 7.328, 12.567], [0.939, 5.563, 17.43], [10.294, 8.325, 19.713], [5.417, 1.23, 15.381], [3.962, 9.359, 11.287], [5.556, 7.506, 12.31], [9.297, 3.696, 14.689], [2.978, 0.416, 17.325], [6.862, 4.539, 20.789], [0.405, 4.351, 14.402], [0.616, 3.097, 19.528], [2.518, 4.827, 19.122], [1.516, 1.874, 14.896], [2.875, 5.407, 17.236], [1.188, 9.628, 19.733], [3.799, 0.026, 18.869]]}, "structure_after_r2SCAN": {"cell_angstrom": [10.5, 10.5, 30.0], "elements": "Si O Si O Si O Si Si O O O Si O Si O O O Si O O O O Si O Si O O O O Si O O O O O O Si Si Si Si Si O O O O O Si O O O O O O O O O Si O O O Si Si O O O Si O Si O O Si Si O O Hf Hf O O Hf O Hf O O O O Hf Hf O Hf O Hf O O Hf O O O O O Hf O Hf O O O O Hf O O O O Hf O O Hf O O Hf Hf O O Hf O Hf Hf O Hf O O O Hf O O O Hf O O O O O O Hf Hf O O O O Ta O O O V O V O O O O V V O O V V O O O O O Ta O O", "tags": "0101000011111101111111011001100100101110100001111000001000010100110100101212211221211221122211122111212111112212111122111222121212212212221212221111111111111111111111111111", "positions_angstrom": [[3.743, 9.258, 7.283], [4.871, 4.493, 10.506], [0.996, 9.025, 6.441], [4.182, 2.075, 11.098], [5.669, 6.847, 7.449], [3.729, 0.395, 7.496], [1.188, 6.043, 6.122], [9.689, 3.949, 5.89], [8.878, 9.044, 12.749], [10.413, 6.917, 12.304], [8.995, 3.414, 12.929], [8.719, 1.156, 9.332], [1.316, 7.668, 10.25], [1.413, 3.93, 10.624], [6.398, 7.084, 8.874], [5.87, 5.126, 12.943], [4.93, 1.583, 13.755], [6.345, 6.621, 13.332], [0.089, 4.442, 9.887], [8.892, 10.337, 10.283], [4.304, 9.247, 13.8], [1.16, 2.448, 11.238], [3.985, 4.706, 6.243], [8.081, 0.987, 12.516], [3.777, 1.896, 12.653], [5.349, 4.508, 5.317], [6.988, 3.467, 7.151], [8.817, 2.383, 10.407], [2.601, 0.786, 12.602], [10.188, 5.199, 8.556], [9.614, 4.097, 7.518], [0.113, 0.319, 12.235], [8.946, 6.193, 8.841], [3.477, 3.138, 6.482], [3.113, 4.961, 15.5], [4.702, 2.614, 8.563], [6.155, 4.511, 11.468], [8.911, 7.514, 12.268], [4.108, 3.199, 9.925], [4.295, 1.884, 7.179], [8.157, 2.477, 11.894], [2.595, 9.152, 6.134], [4.532, 5.652, 7.494], [8.241, 4.316, 5.185], [0.747, 9.041, 8.052], [2.611, 3.684, 9.571], [1.393, 6.808, 11.638], [8.254, 7.63, 10.795], [1.765, 5.222, 11.553], [8.18, 1.117, 6.147], [0.695, 7.567, 5.775], [9.844, 1.242, 8.156], [0.072, 10.287, 5.953], [0.232, 5.026, 5.304], [1.664, 10.374, 10.178], [2.716, 5.594, 5.718], [6.854, 4.629, 6.0], [5.634, 1.477, 6.366], [7.288, 1.22, 8.558], [6.658, 3.011, 11.75], [9.772, 1.103, 6.505], [9.099, 10.384, 11.916], [5.046, 8.304, 6.946], [3.22, 8.6, 8.676], [7.302, 5.278, 10.649], [7.675, 6.564, 9.742], [6.85, 6.189, 6.509], [1.752, 8.949, 9.344], [0.929, 5.877, 7.733], [10.278, 2.436, 5.706], [1.422, 0.842, 11.479], [7.044, 1.832, 7.062], [8.69, 4.627, 15.589], [3.149, 3.164, 22.624], [5.52, 1.44, 19.239], [1.9, 6.656, 24.21], [6.003, 4.911, 24.634], [9.607, 8.507, 21.062], [2.978, 10.271, 20.563], [0.754, 4.907, 24.636], [1.901, 3.159, 24.21], [4.513, 1.049, 20.984], [8.398, 3.158, 22.624], [7.086, 1.61, 20.551], [7.002, 2.327, 15.632], [9.812, 8.407, 23.106], [7.15, 3.159, 24.211], [6.337, 6.486, 19.166], [2.508, 3.392, 20.531], [0.756, 8.407, 24.63], [4.563, 8.411, 23.106], [5.678, 10.16, 22.82], [4.346, 5.058, 20.936], [5.434, 4.572, 19.179], [9.057, 1.915, 18.466], [0.756, 1.409, 24.633], [8.397, 6.662, 22.624], [9.57, 1.332, 20.955], [3.299, 7.505, 16.081], [5.495, 8.288, 19.179], [3.197, 4.912, 24.582], [7.932, 6.428, 20.495], [0.426, 6.655, 22.82], [3.643, 7.301, 18.695], [4.1, 8.448, 20.891], [7.963, 6.672, 13.269], [7.975, 10.232, 20.498], [1.114, 7.199, 19.816], [0.428, 3.159, 22.82], [3.147, 10.158, 22.622], [9.384, 9.88, 18.991], [9.813, 4.907, 23.107], [1.581, 5.058, 21.137], [4.146, 2.961, 19.353], [0.294, 1.12, 19.257], [6.442, 10.147, 19.105], [8.448, 1.412, 24.582], [1.899, 10.157, 24.207], [8.308, 3.162, 17.112], [1.863, 1.426, 20.661], [6.643, 3.069, 18.412], [9.813, 1.41, 23.106], [6.005, 1.409, 24.636], [7.149, 6.66, 24.209], [8.489, 3.174, 20.27], [3.198, 8.409, 24.581], [2.927, 6.521, 20.532], [3.197, 1.411, 24.575], [7.086, 8.344, 20.68], [8.444, 4.91, 24.579], [4.563, 4.91, 23.107], [9.491, 5.003, 20.927], [8.448, 8.41, 24.582], [8.397, 10.161, 22.625], [0.364, 5.241, 19.143], [5.677, 3.16, 22.822], [3.148, 6.66, 22.624], [6.006, 8.412, 24.633], [4.708, 5.114, 17.421], [0.424, 10.158, 22.82], [5.637, 8.491, 17.217], [4.565, 1.409, 23.104], [7.151, 10.159, 24.211], [5.676, 6.661, 22.819], [9.308, 7.047, 18.99], [4.768, 1.724, 16.879], [3.19, 3.346, 13.157], [4.788, 8.51, 15.577], [3.251, 10.047, 16.084], [9.656, 2.338, 15.614], [5.802, 7.113, 14.768], [2.405, 3.648, 14.7], [1.551, 1.122, 17.643], [4.119, 8.419, 12.311], [6.091, 10.265, 15.442], [8.972, 4.458, 18.51], [2.611, 7.46, 12.485], [1.103, 5.762, 17.308], [10.31, 8.403, 19.547], [5.681, 1.359, 15.344], [4.073, 9.443, 11.114], [5.662, 7.54, 12.165], [9.605, 3.646, 14.582], [3.138, 0.791, 17.12], [7.031, 4.57, 20.585], [0.742, 4.204, 14.402], [0.675, 3.22, 19.453], [2.619, 5.015, 19.027], [2.547, 2.258, 15.599], [3.02, 5.976, 17.246], [1.24, 9.677, 19.63], [3.821, 0.07, 18.658]]}, "run_times": ["melt and quench of 2 cells with the learned potential PET-MAD, 64 runs (172 atoms): 4,335 to 5,712 s each on 4 vCPUs (AMD EPYC).", "r²SCAN relaxation, 128 runs (172 atoms): 114 to 1,247 s each on 16 vCPUs (AMD EPYC, Intel Xeon).", "HSE06 single point, 4 runs (172 atoms): 740 to 2,369 s each on 16 vCPUs (AMD EPYC, Intel Xeon)."]}